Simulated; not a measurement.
{"formula": "Ca4AuBi2", "space_group": "R-3m", "property": "orbital make-up of the electronic states", "method": {"name": "r²SCAN+rVV10, with Löwdin's projections of the states", "program": "our DFT code", "known_error": "In our tests on 61 crystals, our DFT code and VASP agreed within 0.05 eV on a centre and 1 point on a share nine times in ten, but another choice of orbitals often changes a share by 10 to 60% of itself, and typically moves a centre by 0.1 eV, or by 0.3 for an early metal's d and 0.7 for a metal's p."}, "notes": ["Our DFT code projects the states on free atoms' orbitals, made orthogonal by Löwdin's method, and our own script averages over energy, so counts and shares are approximate.", "A shell's centre is the mean energy of the middle 80% of its filled states, over all its element's atoms, and its marks are the means around their 10% and 90% points. Its count includes its share of the bonds, so a formally empty shell has one too.", "Energies are from the Fermi level, and states are counted down to −12 eV, or −17 for Bi 6s and Bi 6p. A shell may have gaps between its marks, so its centre is a mean and needn't be a level. Weight in a distant band can pull a mark far out, and the centre too.", "Densities of states are of both spins, and are converged to about 5%, except beside narrow peaks and in dips. Those at the Fermi level are averaged over about 0.1 eV, so beside a steep edge they take in its tail.", "The rest of the states lies in shells that aren't named, such as most elements' outer s, or in no orbital, as between the atoms. Most metals' empty p shells aren't projected on, so their neighbours' counts and shares take in part of that weight.", "The empty d shell of Ca is projected on for the shares, and not for the counts.", "The d shell of Ca is wide enough to take in part of the neighbours' states, so its weight at the Fermi level can be too high.", "These states are calculated without spin–orbit coupling, which would split Au 5d and Bi 6p."], "structure": {"cell": {"a": 5.306, "c": 26.212}, "sites": [["Ca", "6c", 0, 0, 0.121], ["Ca", "6c", 0, 0, 0.3705], ["Au", "3a", 0, 0, 0], ["Bi", "6c", 0, 0, 0.2446]], "relaxed_in": "r²SCAN+rVV10", "starting_structure": "a calculated one from the Alexandria database"}, "values": {"filled_shells": {"Au 5d": {"electrons_per_atom": 9.9, "centre_eV": -5.09, "lower_mark_eV": -5.2, "upper_mark_eV": -4.7}, "Bi 6s": {"electrons_per_atom": 1.8, "centre_eV": -11.52, "lower_mark_eV": -11.7, "upper_mark_eV": -10.6}, "Bi 6p": {"electrons_per_atom": 4.8, "centre_eV": -2.85, "lower_mark_eV": -4.5, "upper_mark_eV": -2.1}}, "states_at_the_fermi_level_per_eV_per_atom": 0.5, "mean_states_per_eV_per_atom_in_ranges_from_the_fermi_level": {"−1.5 to 0 eV": 0.11, "−0.3 to 0 eV": 0.45, "0 to 0.3 eV": 0.55, "0 to 1.5 eV": 0.89}, "shares_at_the_fermi_level_percent": {"Ca 3d": 67, "Bi 6p": 3, "Bi 6s": 3, "the rest": 26}, "states_at_the_fermi_level_per_eV_per_atom_of_its_element": {"Ca 3d": 0.58, "Au 5d": 0.015, "Bi 6s": 0.057, "Bi 6p": 0.059}}, "ground_state": {"method": "r²SCAN+rVV10", "program": "our DFT code", "energy_above_hull_meV_per_atom": 109, "magnetic_order": "none"}, "notes_on_the_results": {"notes": ["Within 1.5 eV of the Fermi level the density of states, per eV and atom and averaged over about 0.1 eV, is highest (1.42) at +1.35 eV. Unaveraged, it is under 0.002, as in a gap or a very light band, from about −0.93 to −0.38 eV.", "The remaining notes are on the crystal's structure and ground state.", "Spin–orbit coupling takes the ground state's density of states at the Fermi level from 0.50 to 0.61 per eV per atom."]}, "run_times": {"this_property": ["Our DFT code, r²SCAN+rVV10 single point with density of states, 2 runs (7 atoms, 8×8×8 k-mesh, 15×15×15 k-mesh for the density of states): 48 to 49 s each on 16 vCPUs (Intel Xeon).", "Of these, the runs added for the analysis of the shells (methods run: r²SCAN+rVV10) used 13 vCPU-minutes.", "Of these, the runs added for the analysis of the Fermi level (methods run: r²SCAN+rVV10) used 13 vCPU-minutes.", "A calculation may also rest on runs that weren't added for it."]}}